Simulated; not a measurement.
{"formula": "C4H4Li2O6", "space_group": "C2", "property": "band gap", "method": {"name": "HSE06, without phonons or spin–orbit coupling, but for the values that name the coupling", "program": "dft"}, "notes": ["HSE06's band edges were sought on its k-mesh, at points where the ground state's bands lie at or near their edges, and where its own levels pointed to a narrower gap. So a place that symmetry doesn't fix is usually taken from those bands, and is only rough.", "Coordinates of k are in the reciprocal axes of the conventional cell.", "The remaining notes are on the crystal's structure and ground state.", "Another structure of this formula may hold other molecules, as an isomer does, and then isn't a form of the same compound."], "caution": "The crystal's structure or ground state is in some doubt; see the notes after the results.", "structure": {"cell": {"a": 14.955, "b": 4.965, "c": 10.371, "beta": 131.88}, "sites": [["Li", "4c", 0.1752, 0, 0.4213], ["Li", "4c", 0.1811, 0.1329, 0.947], ["H", "4c", 0.0091, 0.1126, 0.6198], ["H", "4c", 0.0858, 0.5562, 0.9906], ["H", "4c", 0.0901, 0.5823, 0.4973], ["H", "4c", 0.1076, 0.0209, 0.1117], ["C", "4c", 0.0163, 0.724, 0.442], ["C", "4c", 0.0689, 0.4095, 0.0508], ["C", "4c", 0.0906, 0.6198, 0.7386], ["C", "4c", 0.1364, 0.5105, 0.2337], ["O", "4c", 0.0568, 0.9796, 0.4427], ["O", "4c", 0.1052, 0.1563, 0.0398], ["O", "4c", 0.1066, 0.3689, 0.7535], ["O", "4c", 0.1344, 0.7611, 0.2483], ["O", "4c", 0.1583, 0.7827, 0.8615], ["O", "4c", 0.1861, 0.346, 0.3568]], "relaxed_in": "r²SCAN+rVV10", "starting_structure": "a measured one from the Crystallography Open Database"}, "values": {"band_gap_eV": 6.33, "gap_type": "indirect", "valence_top_at": "zone-boundary point k = (0, 0, 0.5)", "conduction_bottom_at": "Γ", "least_direct_gap_eV": 6.5, "least_direct_gap_at": "near k = (0.01, 0, −0.26)", "band_gap_with_spin_orbit_eV": 6.33}, "ground_state": {"method": "r²SCAN+rVV10", "program": "dft", "energy_above_hull_meV_per_atom": 131, "band_gap_eV": 5.02, "magnetic_order": "none"}, "notes_on_the_results": {"notes": ["Spin–orbit coupling doesn't change the gap in r²SCAN on this structure, and so is taken not to change HSE06's.", "The remaining notes are on the crystal's structure and ground state.", "Another structure of this formula, a measured one (COD 4508049) in space group P2_1/c, lies 6 meV per atom below the crystal."], "on_the_method": {"known_error": "In our tests on 19 crystals other than halides to which it gave over 6 eV, HSE06 missed the measured gap, mostly an edge of absorption, by 0.65 eV on average, and was usually too narrow."}}, "run_times": {"this_property": ["HSE06 single point with band energies (32 atoms, 24 k-points, bands at 4 k-points): 29 s on 16 vCPUs (AMD EPYC).", "r²SCAN single point (32 atoms, 40 k-points): 16 s on 4 vCPUs (AMD EPYC).", "r²SCAN single point (32 atoms, 144 k-points): 14 s on 16 vCPUs (AMD EPYC).", "r²SCAN single point with band energies, 2 runs (32 atoms, 40 k-points): 10 s (bands at 26 k-points) and 12 s (bands at 60 k-points) on 16 vCPUs (AMD EPYC).", "r²SCAN+SOC single point with band energies (32 atoms, 40 k-points, with a search for the band edges over many further k-points): 60 s on 16 vCPUs (AMD EPYC).", "Together these used 34 vCPU-minutes.", "Of these, the runs added for a study of the band edges with spin–orbit coupling (methods run: r²SCAN, r²SCAN+SOC) used 27 vCPU-minutes.", "A calculation may also rest on runs that weren't added for it."]}}